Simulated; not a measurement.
{"formula": "La4Al2O9", "space_group": "P2_1/c", "property": "point defect", "of": {"defect": "interstitial H"}, "method": {"name": "r²SCAN supercell at one k-point, searched from several starting structures in PBEsol, corrected for its size, and set against HSE06's band edges", "program": "VASP 6.6.1, with our DFT code for the band edges and the permittivity, and pydefect 0.10.1 for the correction", "known_error": "Hydrogen's levels were 0.07 eV from measured ones on average in eight semiconductors, though in wide gaps it came out deep where a shallow state is also seen; formation energies were 0.5 eV off for Schottky and Frenkel pairs, nearly all in halides, and a like calculation of neutral oxygen vacancies was 0.8 eV off."}, "notes": ["Charges from +1 to −1 were calculated, in a supercell of 120 atoms whose images lie 11.5 Å apart. There, at one mean-value k-point, away from Γ, VASP relaxed eleven defect structures with PBEsol, and then, with r²SCAN, the best at each charge that the defect held. A relaxation stops, often at its first step in the second functional, once it is predicted to gain under 4 meV more in the first or 8 meV in the second, and that gain is counted. One that runs out of steps may have up to 50 meV left. The size correction (after Kumagai and Oba) uses a static permittivity of 13.2 to 17.8 by axis.", "Only its likeliest places were calculated, so a lower one may have been missed. Only the nearest neighbours are listed, so longer bonds may be left out. HSE06 often makes so wide a gap too narrow, by a few tenths of an eV or, in the widest, by over 2 eV, so levels may lie further from one edge or both than is given, and one just inside the true gap may be missed. The edges' error also passes into the formation energies of charged states, and of those with a shallow or localised carrier.", "The remaining notes are on the crystal's structure and ground state.", "The gap in r²SCAN is typically 20 to 30% too narrow, by our tests."], "caution": "Some of these results are doubtful; see the notes after them.", "structure": {"cell": {"a": 7.946, "b": 11.087, "c": 11.449, "beta": 109.82}, "sites": [["La", "4e", 0.0246, 0.0943, 0.2922], ["La", "4e", 0.1667, 0.6256, 0.5737], ["La", "4e", 0.3369, 0.1262, 0.9173], ["La", "4e", 0.4721, 0.5811, 0.188], ["Al", "4e", 0.1503, 0.1937, 0.6229], ["Al", "4e", 0.2721, 0.6957, 0.8689], ["O", "4e", 0.0633, 0.7392, 0.8778], ["O", "4e", 0.0703, 0.0079, 0.8981], ["O", "4e", 0.1374, 0.2284, 0.4708], ["O", "4e", 0.2029, 0.0445, 0.6748], ["O", "4e", 0.2694, 0.7172, 0.2388], ["O", "4e", 0.281, 0.2156, 0.2471], ["O", "4e", 0.279, 0.5443, 0.8268], ["O", "4e", 0.4146, 0.7336, 0.0172], ["O", "4e", 0.4252, 0, 0.1064]], "relaxed_in": "r²SCAN", "starting_structure": "a calculated one from the Materials Project"}, "values": {"host_band_gap_eV": 5.71, "stable_charges": [1, -1], "transition_levels": [{"charges": "+1/-1", "above_valence_band_eV": 3.75, "below_conduction_band_eV": 1.96}], "formation_energy_with_fermi_level_at_valence_band_top_eV": {"+1": -2.2, "-1": 5.31}, "formation_energy_with_fermi_level_in_mid_gap_eV": 0.66, "growth_for_these_energies": {"favours_the_defect": "most", "chemical_potentials_from_elements_at_0_K_eV": {"H": -0.71}, "in_equilibrium_with": ["H₂ gas at 1000 K and 1 bar"]}}, "ground_state": {"method": "r²SCAN", "program": "our DFT code", "energy_above_hull_meV_per_atom": 12, "magnetic_order": "none"}, "notes_on_the_results": {"notes": ["Aligned by the mean electrostatic potential, HSE06's valence-band top lies 0.71 eV below r²SCAN's, and its conduction-band bottom 0.25 eV above r²SCAN's, whose gap is 4.76 eV with the supercell's settings. Unless it is said below, a deep level stays put while those edges move, so its depth changes by that edge's shift.", "The level (+1/−1) takes more than one electron at once (negative U), and there the charge 0 lies 1.31 eV higher.", "At a charge of +1, it has 1 O at 1.00 Å. At a charge of −1, it has 2 Al at 1.99 to 2.47 Å and 2 La at 2.54 to 2.62 Å.", "Much of the conduction-band bottom lies on La, whose 4f levels r²SCAN misplaces, so the defect's levels are less sure than usual.", "With the Fermi level at the valence-band top, the formation energy is 2.86 eV at a charge of 0. By these runs that charge is never stable.", "H₂ is taken as no richer than at 1000 K and 1 bar, and all else is at 0 K. Steam and hydrogen's other gaseous compounds are counted only as solids at 0 K, so in a crystal that hydrogen reduces easily the true formation energy is higher. With the Fermi level less than 2.20 eV above the valence-band top, or less than 0.40 eV below the conduction-band bottom, its energy is below zero, so it would form until it had pushed the Fermi level back."]}, "run_times": {"this_property": ["Our DFT code, r²SCAN single point (60 atoms, 12 k-points): 15 s on 16 vCPUs (AMD EPYC).", "Our DFT code, HSE06 single point with band energies (60 atoms, 6 k-points, bands at 1 k-point): 7.9 min on 32 vCPUs (AMD EPYC).", "Our DFT code, r²SCAN single point with band energies (60 atoms, 24 k-points, bands at 4 k-points): 22 s on 16 vCPUs (AMD EPYC).", "Our DFT code, r²SCAN DFPT Γ-point phonons, permittivity and Born charges with their ground state (60 atoms, 12 k-points, further k-points of its own for the field's response): 6.8 min on 16 vCPUs (AMD EPYC).", "pydefect, finite-size charge corrections, 18 runs: 2 to 3 s each on 4 vCPUs, summing to 44 s.", "Its runs, timed or not, include those on the perfect crystal, and any on an element, but not those behind its hull of competing phases."]}}